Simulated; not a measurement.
{"formula": "Cd4Se3S", "space_group": "Pmn2_1", "property": "point defect", "of": {"defect": "interstitial H"}, "method": {"name": "r²SCAN+rVV10 supercell at one k-point, searched from several starting structures in PBEsol, corrected for its size, and set against HSE06's band edges", "program": "VASP 6.6.1, with our DFT code for the band edges and the permittivity, and pydefect 0.10.1 for the correction", "known_error": "Hydrogen's levels were 0.07 eV from measured ones on average in eight semiconductors; formation energies were 0.5 eV off for Schottky and Frenkel pairs, nearly all in halides, and a like calculation of neutral oxygen vacancies was 0.8 eV off."}, "notes": ["Charges from +1 to −1 were calculated, in a supercell of 48 atoms whose images lie 10.2 Å apart. There, at one mean-value k-point, away from Γ, VASP relaxed eleven defect structures with PBEsol, and then, with r²SCAN+rVV10, the best at each charge that the defect held. A relaxation stops, often at its first step in the second functional, once it is predicted to gain under 4 meV more in the first or 8 meV in the second, and that gain is counted. One that runs out of steps may have up to 50 meV left. The size correction (after Kumagai and Oba) uses a static permittivity of 9.2 to 9.8 by axis.", "H₂ is taken as no richer than at 1000 K and 1 bar, and all else is at 0 K. Steam and hydrogen's other gaseous compounds are counted only as solids at 0 K, so in a crystal that hydrogen reduces easily the true formation energy is higher.", "The remaining notes are on the crystal's structure and ground state.", "The gap in r²SCAN+rVV10 is typically 20 to 30% too narrow, by our tests."], "caution": "Some of these results are doubtful; see the notes after them.", "values": {"host_band_gap_eV": 1.72, "stable_charges": [1, -1], "further_charges_may_be_stable": true, "transition_levels": [{"charges": "+1/-1", "above_valence_band_eV": 1.66, "below_conduction_band_eV": 0.07}], "formation_energy_with_fermi_level_at_valence_band_top_eV": {"+1": 0.44, "-1": 3.75}, "formation_energy_with_fermi_level_in_mid_gap_eV": 1.3, "growth_for_these_energies": {"favours_the_defect": "most", "chemical_potentials_from_elements_at_0_K_eV": {"H": -0.71}, "in_equilibrium_with": ["H₂ gas at 1000 K and 1 bar"]}}, "structure": {"cell": {"a": 8.544, "b": 7.399, "c": 6.966}, "sites": [["Cd", "2a", 0, 0.1551, 0], ["Cd", "2a", 0, 0.83, 0.4846], ["Cd", "4b", 0.2437, 0.6707, 0.0009], ["Se", "2a", 0, 0.1633, 0.6203], ["Se", "4b", 0.2491, 0.3324, 0.1211], ["S", "2a", 0, 0.8316, 0.1202]], "relaxed_in": "r²SCAN+rVV10", "starting_structure": "a calculated one from the Alexandria database"}, "ground_state": {"method": "r²SCAN+rVV10", "program": "our DFT code", "energy_above_hull_meV_per_atom": 2, "magnetic_order": "none"}, "notes_on_the_results": {"notes": ["Aligned by the mean electrostatic potential, HSE06's valence-band top lies 0.29 eV below r²SCAN+rVV10's, and its conduction-band bottom 0.25 eV above r²SCAN+rVV10's, whose gap is 1.19 eV with the supercell's settings. Unless it is said below, a deep level stays put while those edges move, so its depth changes by that edge's shift.", "The level (+1/−1) takes more than one electron at once, but there the charge 0 lies 0.05 eV higher by a hydrogen-like estimate, so near that a negative U isn't shown.", "At a charge of +1, it has 1 S at 1.35 Å, and one Cd atom has moved 0.9 Å away from it. At a charge of −1, it has 2 Cd at 1.97 Å.", "The level (+1/−1) lies so near the conduction-band bottom that the charge −1 may not be stable. Only its likeliest places were calculated, so a lower one may have been missed. Only the nearest neighbours are listed, so longer bonds may be left out."]}, "run_times": {"this_property": ["Our DFT code, r²SCAN single point, 2 runs (16 atoms): 14 s (24 k-points) and 53 s (96 k-points) on 4 vCPUs (AMD EPYC).", "Our DFT code, r²SCAN single point with band energies (16 atoms, 24 k-points, bands at 54 k-points): 22 s on 16 vCPUs (AMD EPYC).", "Our DFT code, r²SCAN single point with band energies, 2 runs (16 atoms, bands at 4 k-points): 22 s (24 k-points) and 43 s (54 k-points) on 4 vCPUs (AMD EPYC).", "Our DFT code, HSE06 single point (16 atoms, 36 k-points): 3.8 min on 16 vCPUs (AMD EPYC).", "Our DFT code, r²SCAN DFPT Γ-point phonons, permittivity and Born charges with their ground state (16 atoms, 54 k-points, 250-point k-mesh for the density and further k-points of its own for the field's response): 6.5 min on 16 vCPUs (AMD EPYC).", "pydefect, finite-size charge corrections, 14 runs: 2 to 3 s each on 4 vCPUs (AMD EPYC), summing to 30 s.", "Its runs, timed or not, include those on the perfect crystal, and any on an element, but not those behind its hull of competing phases."]}}